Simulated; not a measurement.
{"film": "borosilicate glass with four B to 15 Si", "guest": "Ni", "charge": "0", "method": "Plane-wave PAW DFT in our DFT code, at Γ, in fixed periodic cells with one added atom of the guest. Many starts were proposed by a learned potential, and r²SCAN found every structure here, with a cutoff of 330 eV, coarse grids and a held total spin. Energies are single points at those structures, with a free spin and the program's search for lower electronic states, in r²SCAN, r²SCAN+rVV10 and PBEsol at 570 eV, and in HSE06 and DD-PBE0 at 510 eV. (The cutoffs are smooth, and the program's warnings quote their upper ends, 10% higher.) Another method may prefer another site, spin or path than r²SCAN's. DD-PBE0 is PBE0 with 1/ε∞ of exact exchange, here 0.47. A full shell with a wide gap was tested for a magnetic state only in r²SCAN. There is no spin–orbit coupling, and no thermal or zero-point term. A cell's highest filled and lowest empty Kohn–Sham levels are given where they lie at the guest, shifted for its images, which can put them outside the gap.", "cells": "The film is modelled by 5 periodic cells, with no surface, which were chosen from 12 for a low energy and a wide gap. Each was built from chosen groups, with no dangling bond, by Wooten, Winer and Weaire's bond switching on our own rough springs, at a chosen 2.12 g/cm³, so its chemistry is assumed, and a deposited film has more defects. The learned potential PET-MAD-S 1.6 then relaxed each, with or without a brief anneal, and kept whichever of 40 or more local disturbances lowered it, and r²SCAN+rVV10 relaxed it to zero stress. This record uses 2 of them.", "check_against_measurements": "This film and charge haven't been checked. In the method's main check, which it missed, singly charged ions' barriers in SiO₂ and As₂Se₃ were about a quarter too low. Six looser comparisons were from 56% too low to 31% too high, and four disputed or doubtful measurements were missed by factors of 2 to 9.", "known_errors": "Cells' barriers scatter by a median 21% of their mean. A missed chain leaves a barrier too high, and a missed site too low. Searched twice as hard from another seed, 11 barriers under 2.8 eV moved by a mean of 7% (37% at worst). Higher ones are usually too high: 11 moved by a mean of 12% (39% at worst), mostly downwards. The RPA, at r²SCAN's structures, differed from 113 full shells' barriers by a mean of 4%, and VASP's r²SCAN from 14 barriers by 1%. In cells four times as large, 9 barriers at charge +1 moved by a mean of 1.4%, and 3 other saddles weren't found again. Real films have rarer and deeper traps, and other defects, than a few small cells do.", "film_alone": {"atoms_in_a_cell": {"Si": 30, "B": 8, "O": 72}, "density_g_per_cm3": 2.11, "r²SCAN_permittivity_at_Γ_as_a_median_of_three_cells": {"static": 3.62, "optical": 2.11}, "gap_at_Γ_eV": {"r²SCAN": 6.36, "r²SCAN+rVV10": 6.22, "PBEsol": 5.68, "HSE06": 7.48, "DD-PBE0": 10.54}}, "definitions": "A cell's barrier is the highest top on the lowest chain of hops found that takes the guest from its lowest site to a site at least 10 Å away, and counts from the lowest site. The search, in r²SCAN, pulled the guest from the low sites in many directions, ran elastic bands between some of them, converged the saddles that mattered, and relaxed to both sides of each. The other methods were run only at the first site and r²SCAN's one or two highest tops, so they can miss their own highest. It's that atom's own barrier, with no field and no other defect. The charge is the whole cell's, and the barrier has no correction for its images. The film's strain energy is that of its atoms as they stand, with the guest taken away, over the untouched film. Its lasting change compares the last site with the first, each emptied and relaxed. Two of the film's atoms count as bonded up to 0.33 Å over their covalent radii's sum, unless both are Si, Ge, B or P and they share two or more N, O or C neighbours. A bond is listed as broken or made only if their distance also changes by over 0.5 Å, and a metal's contacts with metals, Si or Ge aren't listed.", "this_charge's_mean_energy_over_the_stablest_at_mid-gap_eV": {"r²SCAN": 0.65, "HSE06": 1.47}, "mean_barrier_eV": {"r²SCAN": 1.17, "r²SCAN+rVV10": 1.17, "PBEsol": 1.05, "HSE06": 1.15, "DD-PBE0": 1.1}, "methods_spread_percent_of_r²SCAN's": 10, "methods_agree_on_the_cells'_order": false, "rates": {"about": "log₁₀ of the rate a second of such a move, from each method's mean barrier, with an assumed prefactor of 10¹³ a second, no field, and the film and the charge unchanged. An error of 0.2 eV is 1.5 powers of ten at 400 °C.", "100 °C": {"r²SCAN": -2.8, "r²SCAN+rVV10": -2.8, "PBEsol": -1.2, "HSE06": -2.5, "DD-PBE0": -1.9, "r²SCAN's_slowest_and_fastest_cells": [-4.1, -1.5]}, "400 °C": {"r²SCAN": 4.2, "r²SCAN+rVV10": 4.2, "PBEsol": 5.1, "HSE06": 4.4, "DD-PBE0": 4.8, "r²SCAN's_slowest_and_fastest_cells": [3.5, 4.9]}}, "by_cell": {"cell 1": {"search": "240 pulls and 13 bands met 127 sites and 33 converged saddles, in 10,922 force calls, of which the last 4,092 gained little or nothing.", "barrier_eV": {"r²SCAN": 1.08, "r²SCAN+rVV10": 1.07, "PBEsol": 0.83, "HSE06": 1.12, "DD-PBE0": 1.17}, "r²SCAN": {"lowest_site": {"film's_bonds_changed": "none", "neighbours_Å": "O 1.85, O 1.93, B 2.06", "guest's_Bader_charge_e": 0.26, "cell's_moment_μB": 0, "highest_filled_level": {"over_the_film's_valence_edge_eV": 4.15, "share_on_the_guest": 0.94}, "film's_strain_energy_eV": 0.92, "atoms_within_3.6_Å_of_the_guest_xyz": "O 0.81 1.63 0.34; O -0.93 -1.66 -0.33; B 0.92 1.47 -1.11; B -0.57 -2.22 -1.58; O -0.01 2.11 -1.92; Si -1.56 -2.43 1.00; O 2.22 1.36 -1.62; Si 0.41 2.68 1.54; O -1.00 -1.59 -2.69; O -0.40 -2.57 2.09; O -2.73 -1.52 1.61; O 0.64 1.95 2.96"}, "highest_top": {"distance_from_the_lowest_site_Å": 8.8, "film's_bonds_changed_since_then": "none", "neighbours_Å": "O 1.83, O 2.03, B 2.07, O 2.48, Si 2.76", "guest's_Bader_charge_e": 0.29, "cell's_moment_μB": 0, "highest_filled_level": {"over_the_film's_valence_edge_eV": 4.16, "share_on_the_guest": 0.9}, "film's_strain_energy_eV": 1.13, "atoms_within_3.6_Å_of_the_guest_xyz": "O -1.44 -0.96 -0.60; O 2.00 0.36 0.00; B -1.73 -0.82 0.80; O 0.51 2.42 -0.04; O 0.38 0.16 2.63; O -1.19 -1.78 1.69; Si 1.90 1.87 -0.62; Si 2.43 -1.22 0.33; Si 0.25 -1.45 2.33; O 1.58 -1.91 1.51; Si -2.11 -0.53 -2.03; O -1.07 0.45 -2.76; O -3.00 -0.32 1.04; O 2.31 -2.06 -1.03; O 1.87 1.98 -2.22; O -0.05 -3.02 -1.83"}, "hops": [{"top_eV": 0.83, "neighbours_at_the_top_Å": "O 1.85, B 1.96", "next_site_eV": 0.37, "neighbours_there_Å": "O 1.88, O 1.88", "guest_moves_Å": 3.1, "film's_largest_move_Å": 0.4, "lesser_sites_passed": 1}, {"top_eV": 0.88, "neighbours_at_the_top_Å": "O 1.81, B 2.08, O 2.47", "next_site_eV": 0.23, "neighbours_there_Å": "O 1.89, B 1.97, O 1.97", "guest_moves_Å": 2.3, "film's_largest_move_Å": 0.4}, {"top_eV": 0.71, "neighbours_at_the_top_Å": "B 1.97, O 2.07, O 2.18, O 2.20", "next_site_eV": 0.36, "neighbours_there_Å": "O 1.90, O 1.91, B 2.22", "guest_moves_Å": 1.4, "film's_largest_move_Å": 0.3}, {"top_eV": 0.88, "neighbours_at_the_top_Å": "O 1.90, B 1.96, O 2.47", "next_site_eV": 0.25, "neighbours_there_Å": "O 1.91, B 1.92, O 1.93, O 2.17", "guest_moves_Å": 2.9, "film's_largest_move_Å": 0.5, "lesser_sites_passed": 4}, {"top_eV": 1.08, "neighbours_at_the_top_Å": "O 1.83, O 2.03, B 2.07, O 2.48, Si 2.76", "next_site_eV": 0.56, "neighbours_there_Å": "O 1.84, O 1.90, Si 2.19", "guest_moves_Å": 1.9, "film's_largest_move_Å": 0.4}, {"top_eV": 0.95, "neighbours_at_the_top_Å": "O 1.89, O 2.10, Si 2.18, O 2.26", "next_site_eV": 0.82, "neighbours_there_Å": "O 1.92, O 1.93, O 2.20, Si 2.24, Si 2.32", "guest_moves_Å": 1.1, "film's_largest_move_Å": 0.5}], "film's_bonds_changed_at_the_end": "none", "lasting_change_in_the_film_eV": 0.0}}, "cell 2": {"search": "339 pulls and 13 bands met 178 sites and 51 converged saddles, in 16,823 force calls, of which the last 4,214 gained little or nothing.", "barrier_eV": {"r²SCAN": 1.26, "r²SCAN+rVV10": 1.27, "PBEsol": 1.28, "HSE06": 1.17, "DD-PBE0": 1.03}, "r²SCAN": {"lowest_site": {"film's_bonds_changed": "none", "neighbours_Å": "O 1.84, O 1.86, B 2.01", "guest's_Bader_charge_e": 0.27, "cell's_moment_μB": 0, "highest_filled_level": {"over_the_film's_valence_edge_eV": 3.56, "share_on_the_guest": 0.92}, "film's_strain_energy_eV": 0.98, "atoms_within_3.6_Å_of_the_guest_xyz": "O -0.98 -0.72 1.38; O 0.88 0.68 -1.49; B -0.85 -1.78 0.37; B 2.09 0.02 -1.81; B 2.70 -0.46 0.55; Si -2.19 0.35 1.71; O 0.04 -2.81 0.70; Si 0.16 2.06 -2.05; O -2.03 -2.15 -0.29; O 2.84 -0.49 -0.83; O 2.38 -1.61 1.21; O -2.98 0.84 0.38; O -0.01 3.05 -0.78; O 1.15 1.72 2.50; O -1.50 1.56 2.52; O 3.13 0.65 1.21; O -1.27 1.74 -2.67; Si 1.63 -2.97 0.73"}, "highest_top": {"distance_from_the_lowest_site_Å": 8.2, "film's_bonds_changed_since_then": "none", "neighbours_Å": "O 1.96, Si 2.04, O 2.06, O 2.20", "guest's_Bader_charge_e": 0.1, "cell's_moment_μB": 0, "highest_filled_level": {"over_the_film's_valence_edge_eV": 4.1, "share_on_the_guest": 0.89}, "lowest_empty_level": {"over_the_film's_valence_edge_eV": 5.81, "share_on_the_guest": 0.34}, "film's_strain_energy_eV": 1.1, "atoms_within_3.6_Å_of_the_guest_xyz": "O -0.20 -1.50 1.25; Si 1.13 -1.70 0.05; O -1.58 1.32 0.10; O 1.71 -0.68 -1.21; Si -2.41 1.19 -1.33; O 2.27 1.84 1.24; Si -1.64 2.56 1.18; O 2.46 -1.93 0.99; O 0.75 -3.15 -0.60; O -1.44 1.52 -2.57; O -3.04 -0.28 -1.41; O 0.73 1.07 3.13; Si -0.23 -2.02 2.77; O -0.41 -0.45 -3.40; Si 3.08 0.08 -1.62"}, "hops": [{"top_eV": 1.0, "neighbours_at_the_top_Å": "O 1.90, B 1.95, O 2.16", "next_site_eV": 0.19, "neighbours_there_Å": "O 1.89, O 1.91, B 1.94", "guest_moves_Å": 1.8, "film's_largest_move_Å": 0.5}, {"top_eV": 0.77, "neighbours_at_the_top_Å": "B 1.93, O 1.93, O 2.29, O 2.42", "next_site_eV": 0.26, "neighbours_there_Å": "O 1.86, O 1.93, B 1.99", "guest_moves_Å": 1.6, "film's_largest_move_Å": 0.7}, {"top_eV": 1.25, "neighbours_at_the_top_Å": "O 1.85, B 2.03, O 2.23, O 2.42", "next_site_eV": 0.29, "neighbours_there_Å": "O 1.84, O 1.86, B 1.94", "guest_moves_Å": 3.1, "film's_largest_move_Å": 0.8, "lesser_sites_passed": 2}, {"top_eV": 1.05, "top_is": "the highest point of a pull or a band, as no saddle converged", "neighbours_at_the_top_Å": "O 1.80, O 2.17, O 2.26, Si 2.27", "next_site_eV": 0.47, "neighbours_there_Å": "O 1.78, O 1.90, Si 2.21", "guest_moves_Å": 3.0, "film's_largest_move_Å": 1.1, "lesser_sites_passed": 3}, {"top_eV": 1.26, "neighbours_at_the_top_Å": "O 1.96, Si 2.04, O 2.06, O 2.20", "next_site_eV": 0.44, "neighbours_there_Å": "O 1.83, O 1.92, Si 2.21", "guest_moves_Å": 1.6, "film's_largest_move_Å": 0.3}, {"top_eV": 1.2, "neighbours_at_the_top_Å": "O 1.81, O 2.07, Si 2.14", "next_site_eV": 0.65, "neighbours_there_Å": "O 1.83, O 1.85", "guest_moves_Å": 1.6, "film's_largest_move_Å": 0.7}], "film's_bonds_changed_at_the_end": "none", "lasting_change_in_the_film_eV": 0.07}}}, "doubts": ["Some of these results are doubtful; see the notes after them."], "notes_on_the_results": {"doubts": ["At the lowest site in cell 1, the state in DD-PBE0 has opposite spins on different atoms, but the structure was found without spin.", "At the highest top in cell 1, the state in DD-PBE0 has opposite spins on different atoms, but the structure was found without spin.", "At the lowest site in cell 2, the state in DD-PBE0 has opposite spins on different atoms, but the structure was found without spin.", "At the highest top in cell 2, the state in DD-PBE0 has opposite spins on different atoms, but the structure was found without spin."]}, "run_times": ["further relaxations at one charge, in r²SCAN at the searches' cutoff, in our DFT code, 2 runs (111 atoms): 166 to 174 s each on one H100.", "a stretch of the search for hops, in r²SCAN at the searches' cutoff, in our DFT code, 2 runs (111 atoms): 1,281 to 1,924 s each on one H100.", "bands that could complete a lower chain, in r²SCAN at the searches' cutoff, in our DFT code, 2 runs (111 atoms): 62 to 72 s each on one H100.", "single points in r²SCAN, with the search for lower states, in our DFT code, 7 runs (110 to 111 atoms): 71 to 1,269 s each on 8 vCPUs (AMD EPYC 9755, Intel Xeon 6975P-C).", "single points in r²SCAN, then r²SCAN+rVV10, then PBEsol, with the search for lower states, in our DFT code, 6 runs (111 atoms): 211 to 546 s each on 8 vCPUs (AMD EPYC 9755).", "single points in HSE06, then DD-PBE0, with the search for lower states, in our DFT code, 6 runs (111 atoms): 47 to 58 s each on one H100.", "relaxations of the film with the guest taken out, in r²SCAN at the searches' cutoff, in our DFT code, 2 runs (110 atoms): 224 to 271 s each on 4 vCPUs (AMD EPYC 9755)."]}